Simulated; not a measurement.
{"material": "amorphous Ge₁₃Se₅₁Te₃₆", "family": "infrared chalcogenide glasses", "design": {"base": "Se", "second": "Te", "second_percent": 36, "third": "Ge", "third_percent": 13, "fourth": null, "fourth_percent": 0}, "nominal_atomic_percent": {"Ge": 13.0, "Se": 51.0, "Te": 36.0}, "method": "One cell of this glass, which learned potentials quenched from the melt and DFT then relaxed. One cell's values scatter about the glass's. The melts were cooled under a load, which was chosen to bring six trial glasses near their measured densities. So fast a quench leaves more disorder than a real glass has, and the composition may really crystallise or unmix. VASP then calculated the cells in r²SCAN+rVV10 at one k-point, without spin. A cell counts as relaxed if no force is over 0.15 eV/Å. A learned potential proposes how the ions follow a strain or a field, and directions in which it slides are pinned. That can leave one cell's modulus a fifth too high. The moduli are Voigt's averages, an upper bound. Neighbours are counted within 0.4 Å of the sum of their covalent radii but not across four-membered rings, and their means are over the atoms. The mean bond length averages each kind of bond's median. The formation energy is from the elements' crystals and molecules, whose runs had their own cutoff and k-meshes, with no correction. The electrons' responses are plain r²SCAN's. The spectrum is of independent electrons on a finer mesh, with the empty bands raised by HSE06's shift. Tauc's line is fitted where α is 100,000 to 400,000 per cm. The index is at 1550 nm, from that spectrum alone. The index leaves out the defects' absorption, below the Tauc gap or under 0.25 eV in r²SCAN. A nearly gapless cell's index can be a fifth from the others'.", "check_against_measurements": {"summary": "Against measurements on chalcogenide films and glasses, this method's mean error, and its root-mean-square error in a change, were: density 3% low and 4% (32 cases, and 1 with no value); Young's modulus 14% low and 20% (32 cases); index 7% high and 11% (18 cases); dielectric constant κ 4% high and 24% (8 cases, and 2 with no value); Tauc gap 22% low and 29% (27 cases). Over amorphous materials of all sorts, they were 1% high and 2% for 50 bond lengths, and 1% high and 13% for 53 coordination numbers. Between like materials the Tauc gap did no better than predicting no change. There were too few cases to judge dielectric constant κ. No formation energy or thermal conductivity was compared.", "properties": {"density": {"bar": "met", "least_change_taken_as_resolved": "10%"}, "Young's modulus": {"bar": "missed, with an error in a change of 20%, against a bar of 13% and 44% for predicting no change", "least_change_taken_as_resolved": "22%"}, "refractive index": {"bar": "missed, with an error in a change of 11%, against a bar of 3.5% and 22% for predicting no change", "least_change_taken_as_resolved": "13%"}, "mean bond length": {"bar": "missed, with an error in a change of 2.7% among films, against a bar of 2% and 22% for predicting no change", "least_change_taken_as_resolved": "4%"}, "mean coordination number": {"bar": "missed, with an error in a change of 13% (15% among films), against a bar of 10% and 69% for predicting no change", "least_change_taken_as_resolved": "17%"}}, "failed": {"Tauc gap, between like materials": "an error in a change of 29%, against a bar of 9% and 24% for predicting no change"}}, "atoms_in_the_cell": {"Ge": 13, "Se": 51, "Te": 36}, "density_g_per_cm3": 4.834, "youngs_modulus_gpa": 15.715, "mean_coordination": 2.28, "mean_bond_length_angstrom": 2.516, "formation_energy_ev_per_atom": -0.027, "refractive_index": 3.088, "tauc_gap_ev": 1.101, "bulk_modulus_gpa": 12.647, "shear_modulus_gpa": 6.078, "hse06_gap_between_levels_at_gamma_ev": 1.394, "failures": ["It gave no response to a field. Its Born charges missed their sum rule by over 0.1 e an atom, as a stalled run's can, and it is left out."], "structure_from_the_learned_potential": {"cubic_cell_side_angstrom": 14.878, "positions_angstrom": {"Ge": [[7.574, 2.34, 6.526], [5.769, 10.987, 1.407], [7.664, 13.998, 0.458], [2.226, 7.163, 7.734], [11.149, 2.277, 6.643], [9.894, 8.324, 9.508], [11.649, 7.257, 1.031], [8.543, 9.092, 6.329], [5.087, 10.151, 13.396], [11.626, 0.922, 10.01], [13.553, 14.351, 7.497], [5.235, 5.162, 7.209], [14.763, 7.658, 14.269]], "Se": [[9.513, 7.963, 1.606], [6.62, 13.324, 13.307], [13.074, 7.355, 2.903], [8.775, 10.28, 4.307], [12.817, 12.519, 8.864], [14.833, 5.398, 0.2], [11.435, 1.48, 12.262], [4.044, 14.617, 10.837], [13.058, 3.545, 6.041], [10.818, 13.576, 9.424], [2.893, 7.906, 5.565], [5.035, 9.649, 3.219], [0.024, 13.621, 11.709], [12.329, 11.358, 5.463], [6.122, 6.198, 5.209], [13.297, 10.912, 1.819], [12.532, 8.518, 14.137], [4.347, 6.817, 8.75], [1.208, 9.022, 0.781], [6.968, 12.797, 2.383], [7.531, 8.31, 9.6], [9.979, 13.804, 14.865], [10.327, 2.577, 8.869], [4.707, 0.446, 6.185], [0.57, 13.956, 6.294], [7.029, 6.196, 12.219], [10.72, 8.852, 7.343], [4.149, 0.138, 2.353], [7.078, 4.013, 8.235], [3.613, 3.571, 6.519], [3.871, 8.183, 12.899], [0.686, 5.355, 7.826], [2.807, 0.411, 14.036], [6.003, 1.899, 4.806], [10.333, 6.064, 10.066], [8.018, 0.302, 7.748], [11.77, 0.088, 5.969], [9.421, 3.028, 5.209], [13.835, 1.151, 9.186], [1.383, 2.066, 4.264], [11.055, 9.957, 10.8], [0.51, 10.485, 6.576], [5.425, 11.069, 11.281], [3.95, 11.621, 0.028], [11.447, 4.882, 0.366], [0.654, 7.762, 12.015], [7.006, 1.348, 1.033], [6.344, 4.01, 13.008], [6.988, 9.629, 14.773], [5.969, 6.059, 1.259], [8.246, 6.71, 6.085]], "Te": [[14.832, 3.832, 11.369], [0.627, 0.972, 12.943], [10.933, 14.491, 2.311], [4.39, 3.835, 11.275], [4.431, 3.927, 1.28], [12.942, 1.326, 1.516], [2.102, 1.471, 1.625], [2.19, 3.477, 8.645], [0.606, 11.793, 13.335], [12.069, 3.692, 2.621], [3.062, 10.222, 10.322], [10.918, 6.734, 4.277], [3.315, 5.499, 3.306], [9.422, 10.375, 12.687], [9.947, 12.333, 5.291], [8.863, 2.363, 12.224], [2.521, 13.078, 2.994], [9.513, 6.352, 12.52], [13.59, 6.355, 11.191], [6.572, 13.581, 6.342], [0.79, 4.39, 3.606], [12.19, 5.907, 6.591], [13.325, 12.635, 0.008], [2.515, 14.212, 8.731], [8.74, 13.053, 11.932], [9.089, 2.481, 0.134], [0.644, 8.725, 4.745], [5.387, 1.671, 9.906], [3.332, 7.549, 0.434], [1.682, 4.437, 13.486], [4.016, 11.539, 4.643], [3.705, 11.821, 8.192], [14.021, 12.4, 3.876], [8.588, 5.362, 0.901], [7.1, 10.337, 8.122], [0.543, 8.999, 8.674]]}}, "structure_relaxed_by_dft": {"cubic_cell_side_angstrom": 14.867, "positions_angstrom": {"Ge": [[7.562, 2.413, 6.489], [5.696, 10.955, 1.441], [7.71, 13.958, 0.552], [2.293, 7.266, 7.912], [11.174, 2.372, 6.676], [9.913, 8.444, 9.552], [11.58, 7.263, 1.081], [8.591, 9.132, 6.347], [5.0, 10.136, 13.367], [11.606, 0.885, 9.958], [13.532, 14.369, 7.461], [5.209, 5.267, 7.256], [14.603, 7.512, 14.102]], "Se": [[9.374, 7.872, 1.701], [6.704, 13.32, 13.357], [13.015, 7.596, 2.906], [8.673, 10.338, 4.305], [12.756, 12.503, 8.746], [14.786, 5.325, 0.2], [11.417, 1.274, 12.257], [4.121, 14.552, 10.734], [13.098, 3.674, 6.17], [10.753, 13.596, 9.239], [2.969, 7.922, 5.717], [5.103, 9.506, 3.217], [0.29, 13.455, 11.317], [12.289, 11.373, 5.191], [6.176, 6.234, 5.259], [13.028, 10.995, 1.339], [12.337, 8.328, 13.991], [4.455, 6.892, 8.891], [0.978, 9.083, 0.5], [6.776, 12.83, 2.441], [7.534, 8.432, 9.626], [10.064, 13.549, 0.401], [10.329, 2.617, 8.9], [4.646, 0.623, 6.036], [0.636, 14.038, 6.234], [7.01, 6.192, 12.306], [10.772, 9.015, 7.398], [4.038, 0.064, 2.387], [7.012, 4.013, 8.286], [3.49, 3.814, 6.547], [3.806, 8.137, 12.851], [0.698, 5.542, 8.211], [2.752, 0.02, 14.239], [6.003, 2.108, 4.736], [10.253, 6.119, 10.003], [7.924, 0.359, 7.67], [11.824, 0.19, 5.907], [9.448, 3.143, 5.243], [13.823, 1.174, 9.151], [1.344, 2.24, 4.456], [11.094, 9.908, 10.996], [0.491, 10.478, 6.513], [5.378, 11.144, 11.286], [3.829, 11.507, 0.074], [11.368, 4.872, 0.602], [0.394, 7.425, 11.8], [7.128, 1.366, 1.061], [6.4, 3.974, 13.018], [6.912, 9.624, 14.73], [5.953, 6.285, 1.275], [8.313, 6.734, 6.157]], "Te": [[0.117, 3.439, 11.541], [2.006, 0.556, 12.008], [10.863, 14.573, 2.616], [4.396, 3.811, 11.347], [4.545, 4.085, 1.305], [12.918, 1.364, 1.695], [2.032, 1.562, 1.993], [2.191, 3.547, 8.795], [0.751, 11.648, 12.982], [12.188, 3.749, 2.829], [3.017, 10.311, 10.362], [10.942, 6.8, 4.37], [3.378, 5.607, 3.345], [9.304, 10.064, 12.834], [9.891, 12.386, 5.206], [8.914, 2.253, 12.184], [2.553, 12.896, 3.141], [9.511, 6.238, 12.485], [13.434, 5.736, 11.287], [6.411, 13.675, 6.215], [0.823, 4.542, 3.533], [12.191, 6.02, 6.709], [13.32, 12.65, 14.329], [2.365, 14.287, 8.244], [8.857, 12.798, 12.146], [9.214, 2.394, 0.082], [0.692, 8.584, 4.832], [5.325, 1.836, 9.7], [3.135, 7.659, 0.394], [1.767, 4.301, 13.676], [4.083, 11.357, 4.741], [3.658, 11.863, 8.177], [13.855, 12.288, 3.436], [8.526, 5.417, 0.995], [7.094, 10.383, 8.065], [0.47, 9.093, 8.666]]}}, "run_times": ["melt and quench on a learned NEP in LAMMPS, and an anneal on PET-MAD-S 1.6, 6 runs (100 atoms): 1,336 to 1,431 s each on 4 vCPUs (AMD EPYC).", "r²SCAN+rVV10 relaxation in VASP, 6 runs (100 atoms): 754 to 2,055 s each on 16 vCPUs (AMD EPYC, Intel Xeon).", "r²SCAN response to a field in VASP, 4 runs (100 atoms): 2,480 to 11,367 s each on 16 vCPUs (AMD EPYC, Intel Xeon).", "r²SCAN+rVV10 force constants in VASP, 2 runs (100 atoms): 712 to 726 s each on 16 vCPUs (AMD EPYC, Intel Xeon).", "r²SCAN+rVV10 elastic constants in VASP, 6 runs (100 atoms): 1,032 to 1,551 s each on 16 vCPUs (AMD EPYC, Intel Xeon).", "HSE06 levels in VASP, 4 runs (100 atoms): 237 to 320 s each on 16 vCPUs (AMD EPYC, Intel Xeon).", "r²SCAN optical spectrum in VASP, 4 runs (100 atoms): 794 to 1,422 s each on 16 vCPUs (AMD EPYC)."]}